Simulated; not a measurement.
{"formula": "YHBr3", "space_group": "P2/c", "property": "refractive index and optical absorption", "method": {"name": "r²SCAN+rVV10 by independent particles, moved to HSE06's gap, without excitons, local fields, phonons or spin–orbit coupling", "program": "dft", "known_error": "In our tests on 54 crystals with direct gaps over 1.2 eV, it missed the refractive index measured below the gap by 3% on average, while Abbe numbers were about a quarter too high, and absorption near the edge was often only half the measured."}, "notes": ["Local fields would lower the index and the absorption most for light polarised perpendicular to its layers. In our tests on four layered semiconductors, that index less the one within the layers was 0.2 to 0.6 too high, so a large birefringence may be half the real one, and a small one many times too small or of the wrong sign.", "The onsets rest on HSE06's gap, which is too narrow in such halides, and leave out excitons, which lower a real edge and so take back part of that error. In our tests on five, that gap lay from 1.5 eV under the measured edge of absorption to 0.3 above it.", "The remaining notes are on the crystal's structure and ground state.", "The gap of a halide in r²SCAN+rVV10 is typically 25 to 35% too narrow, by our tests."], "caution": "Some of these results are doubtful; see the notes after them.", "structure": {"cell": {"a": 7.096, "b": 7.263, "c": 13.247, "beta": 108.93}, "sites": [["Y", "4g", 0.0002, 0.2514, 0.0875], ["H", "4g", 0.0548, 0.2992, 0.7549], ["Br", "4g", 0.2414, 0.0614, -0.0031], ["Br", "4g", 0.2566, 0.4471, 0.5782], ["Br", "4g", 0.2691, 0.2506, 0.2957]], "relaxed_in": "r²SCAN+rVV10", "starting_structure": "a calculated one from the Alexandria database"}, "values": {"refractive_index_at_long_wavelengths": 1.77, "electronic_permittivity": 3.12, "refractive_index_at_589_nm": 1.81, "refractive_index_at_589_nm_by_polarisation": {"along b": 1.78, "nearly perpendicular to the ab plane": 1.82, "at 4° from a": 1.83}, "birefringence_at_long_wavelengths": 0.048, "birefringence_at_589_nm": 0.052, "abbe_number": 28, "onset_of_direct_absorption_at_1_per_μm_eV": 5.13, "onset_above_band_gap_eV": 0.02, "onset_of_direct_absorption_at_10_per_μm_eV": 5.42, "direct_absorption_at_589_nm_per_μm": 0, "efficiency_of_an_ideal_solar_cell_0.5_μm_thick_by_direct_absorption_percent": 0.0}, "ground_state": {"method": "r²SCAN+rVV10", "program": "dft", "energy_above_hull_meV_per_atom": 59, "magnetic_order": "none"}, "notes_on_the_results": {"notes": ["Every transition is moved up by 0.74 eV, which makes the least direct gap 5.11 eV, as in HSE06. That is also its band gap.", "The transition across r²SCAN+rVV10's least direct gap, at Γ, is weak: its Kane energy 2|p|²/m is 0.72 eV, as a mean over polarisations. The first transition at that point whose mean Kane energy is 1 eV or more lies 0.80 eV higher.", "Some polarisation reaches 1 per μm at 5.11 eV, and at 5.32 eV all of them do, a spread of 0.21 eV. The first polarisation lies nearly perpendicular to the bc plane and the last along c, 86° apart.", "Up to 12 eV, the mean ε₂, smoothed by 0.1 eV, has peaks of 4.8 at 6.1 eV, 5.2 at 7.6 eV and 3.8 at 8.6 eV.", "Spin–orbit coupling, which is left out, narrows the band gap by 0.08 eV, and may move the onsets by as much.", "The remaining notes are on the crystal's structure and ground state.", "The crystal's relaxation moved far from the starting structure."]}, "run_times": {"this_property": ["HSE06 single point with band energies (20 atoms, 12 k-points, bands at 10 k-points): 50 s on 32 vCPUs (Intel Xeon).", "r²SCAN+rVV10 single point with independent-particle optics (20 atoms, 30 k-points, 198 bands, k·p interpolation between the k-points): 53 s on 16 vCPUs (Intel Xeon).", "r²SCAN+rVV10 single point with independent-particle optics (20 atoms, 30 k-points, 1 k-point for the optics, 73 empty bands): 18 s on 16 vCPUs (Intel Xeon).", "Together these used 46 vCPU-minutes."]}}